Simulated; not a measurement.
{"formula": "La3AgIn2", "space_group": "P-3m1", "property": "magnetic ground state among collinear orders", "method": {"name": "r²SCAN", "program": "dft", "known_error": "On metals with no moment on V to Ni or in an f shell in our tests, it told rightly whether a magnet has a net moment or is an antiferromagnet in 4 of 7, gave moments to 7 of 18 that have no magnetic order, and made weak magnets' moments several times too large. Its competing phases and elements may have used any of our builds. Put on one zero, their energies agreed within 0.13 meV per atom in nine of ten, but about one magnetic run in fifty ended in another state."}, "notes": ["The moments are spins alone, and a site's is that within a sphere whose radius is about 0.4 of its atom's shortest bond.", "A label such as La1 counts that element's sites, in the structure's order.", "The polarisation is averaged over about 0.1 eV."], "caution": "Some of these results are doubtful; see the notes after them.", "structure": {"cell": {"a": 5.54, "c": 13.646}, "sites": [["La", "2c", 0, 0, 0.2543], ["La", "2d", "1/3", "2/3", 0.0897], ["La", "2d", "1/3", "2/3", 0.5855], ["Ag", "2d", "1/3", "2/3", 0.3375], ["In", "1a", 0, 0, 0], ["In", "1b", 0, 0, 0.5], ["In", "2d", "1/3", "2/3", 0.8333]], "relaxed_in": "r²SCAN", "starting_structure": "a guess, made by putting other elements into a known structure and scaling its cell"}, "values": {"magnetic_order": "ferromagnetic", "kind_of_order_is_decided_in_this_method": false, "net_moment_μB_per_formula_unit": 0.8, "magnetisation_T": 0.051, "site_moments_μB": {"La1": 0.14, "La2": 0.1, "La3": 0.13, "Ag": 0.03}, "spin_polarisation_at_fermi_level_percent": 17, "list_of_orders": [{"order": "parallel spins", "energy_meV_per_magnetic_atom": 0}, {"order": "no moments", "energy_meV_per_magnetic_atom": 3.4}]}, "ground_state": {"method": "r²SCAN", "program": "dft", "energy_above_hull_meV_per_atom": 30}, "notes_on_the_results": {"notes": ["By their coarse meshes of k-points, the list's energies can be several meV off.", "Another structure of this formula, one from Alexandria in space group P4/mmm, lies 10 meV per atom below the crystal.", "The magnetic order is undecided, since the lowest states are too close to rank with confidence. One of them has no moments, and the values are for another. DFT often gives a metal weak moments that the real one lacks, so this one's may not be real.", "This is the lowest state found from eight collinear starts. The list's distances and energies, per La, are from rougher runs with fewer k-points, on the structure relaxed from parallel spins. With the full k-points, and relaxed only where that promised a gain, the best other state lies 3.7 meV per La higher."]}}